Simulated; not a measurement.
{"formula": "Ru2CrAl", "space_group": "P4/mmm", "property": "magnetic ground state among collinear orders", "method": {"name": "r²SCAN", "program": "dft", "known_error": "On metals of V to Ni other than oxides and halides in our tests, it told rightly whether a magnet has a net moment or is an antiferromagnet in 82 of 96, made strong magnets' net moments 14% too large on average, and gave moments to 13 of 22 that have no magnetic order. Its competing phases and elements may have used one too. Put on one zero, their energies agreed within 0.13 meV per atom in nine of ten, but about one magnetic run in fifty ended in another state."}, "notes": ["The moments are spins alone, and a site's is that within a sphere whose radius is about 0.4 of its atom's shortest bond.", "r²SCAN can give a metal moments that are too large, or that the real one lacks, and can choose the wrong order."], "caution": "Some of these results are doubtful; see the notes after them.", "values": {"magnetic_order": "antiferromagnetic", "kind_of_order_is_decided_in_this_method": false, "net_moment_μB_per_formula_unit": 0.0, "site_moments_μB": {"Ru": [0.19, -0.19], "Cr": [1.86, -1.86]}, "list_of_orders": [{"order": "the ground state's order (spins opposed in none of the Cr–Cr pairs at 2.95 Å and all at 6.02 Å)", "energy_meV_per_magnetic_atom": -3.1}, {"order": "parallel spins", "energy_meV_per_magnetic_atom": 0}, {"order": "spins opposed in none of the Cr–Cr pairs at 2.95 Å and half at 6.02 Å", "energy_meV_per_magnetic_atom": 1.3}, {"order": "spins opposed in half of the Cr–Cr pairs at 2.95 Å and all at 6.02 Å", "energy_meV_per_magnetic_atom": 5.2}, {"order": "spins opposed in all of the Cr–Cr pairs at 2.95 Å and all at 6.02 Å", "energy_meV_per_magnetic_atom": 48}]}, "structure": {"cell": {"a": 2.951, "c": 6.018}, "sites": [["Ru", "2g", 0, 0, 0.2467], ["Cr", "1c", 0.5, 0.5, 0], ["Al", "1d", 0.5, 0.5, 0.5]], "relaxed_in": "r²SCAN", "starting_structure": "a calculated one from the Open Quantum Materials Database"}, "ground_state": {"method": "r²SCAN", "program": "dft", "energy_above_hull_meV_per_atom": 0}, "notes_on_the_results": {"notes": ["By their coarse meshes of k-points, the list's energies can be several meV off.", "The magnetic order is undecided, since the lowest states are too close to rank with confidence. One of them has a net moment of 1.4 μB per formula unit, and the values are for another. Spins are parallel out to 5.90 Å, and opposed in all of the Cr–Cr pairs at 6.02 Å and in none at 6.60 Å. The spins form alternating (001) layers, 6.0 Å apart.", "This is the lowest state found from 15 collinear starts. The list's distances and energies, per Cr, are from rougher runs with fewer k-points, on the structure relaxed from parallel spins. With the full k-points, and relaxed only where that promised a gain, this state lies 0.4 meV per Cr below parallel spins. Relaxing this order promised next to no gain, so its structure is the one to which the parallel start relaxed. The list leaves out further states, from +6.8 up."]}}